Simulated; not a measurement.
{"formula": "Sc3RhGa3Ge2", "space_group": "P-62m", "property": "surface energy and work function", "of": {"face": "(1 1 -2 0)", "terminations": ["Ga, with 2 Sc at 0.22 Å beneath it as cut", "2 Ga, with RhGe2 at 0.80 Å beneath it as cut"]}, "method": {"name": "r²SCAN on a slab", "program": "dft", "known_error": "In our r²SCAN tests, work functions were 0.2 eV too low on average and up to 0.7 (37 faces of 16 crystals), and five elements' mean surface energies within 21% of measurement; compounds' are untested."}, "notes": ["The surface stress is rough: in our test on one face of a metal, it went from 0.8 to 1.9 N/m with the mesh and the thickness.", "The slab's two sides differ, so its energy and stress are their means, and any pair of numbers is in the order of the terminations.", "The slab is bare and stoichiometric. A learned potential (PET-OMat) chose its cut and starting positions, from which r²SCAN relaxed it, with its middle held. A reconstruction may have been missed, and no other thickness was tried."], "values": {"mean_surface_energy_J_per_m2": 1.22, "work_function_eV": [3.23, 4.49], "mean_tensile_surface_stress_averaged_over_directions_N_per_m": 1.0, "outer_atoms_move_out_from_slab_middle_A": [{"Ga": 0.08}, {"Ga": -0.2}]}, "structure": {"cell": {"a": 6.655, "c": 4.04}, "sites": [["Sc", "3f", 0.4129, 0, 0], ["Rh", "1a", 0, 0, 0], ["Ga", "3g", 0.76, 0, 0.5], ["Ge", "2d", "1/3", "2/3", 0.5]], "relaxed_in": "r²SCAN", "starting_structure": "a calculated one from the Open Quantum Materials Database", "slab": {"atoms": 36, "thickness_A": 13.3, "surface_cell": {"a": 4.04, "b": 11.53, "gamma": 90.0}}}, "ground_state": {"method": "r²SCAN", "program": "dft", "energy_above_hull_meV_per_atom": 0, "magnetic_order": "none"}, "notes_on_the_results": {"notes": ["The cut breaks 21.5 Sc–Ga (3.07 to 3.13 Å), 8.6 Ga–Ge (2.59 Å), 8.6 Sc–Ge (2.85 Å), 8.6 Sc–Sc (3.48 Å) and 2.1 Sc–Rh (2.75 Å) bonds per nm², for the two new faces together."]}, "run_times": {"this_property": ["The learned potential PET-OMat, first guess at the structure, which DFT may not use (9 atoms): 7 s on 4 vCPUs (Intel Xeon).", "The learned potential PET-OMat, screening and relaxations of candidate slabs, 3 runs (at most 112 atoms): from 36 s (1 face) to 4.3 min (11 faces) on 16 vCPUs (AMD EPYC), summing to 6.0 min.", "r²SCAN relaxation in a fixed cell, 3 runs (cell with vacuum): from 38 s (27 atoms, 36 k-points, 6 steps) to 70 s (36 atoms, 36 k-points, 5 steps) on 16 vCPUs (Intel Xeon), summing to 2.8 min.", "r²SCAN single point, 3 runs (cell with vacuum): from 30 s (27 atoms, 81 k-points) to 73 s (36 atoms, 70 k-points) on 16 vCPUs (Intel Xeon), summing to 2.9 min.", "r²SCAN single point, 3 runs (9 atoms): from 67 s (1,377 k-points) to 3.9 min (1,512 k-points) on 4 vCPUs (Intel Xeon), summing to 7.3 min.", "Together these used 3.6 vCPU-hours.", "These runs were for 3 cuts of its faces together."]}}